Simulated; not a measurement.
{"formula": "CsAgH2I4", "space_group": "I222", "property": "refractive index and optical absorption", "method": {"name": "r²SCAN with spin–orbit coupling, by independent particles, with the shift that would give HSE06's gap without the coupling, and without excitons, local fields or phonons", "program": "dft", "known_error": "In our tests it missed 15 measured gaps of compounds of Tl, Pb or Bi by 0.4 eV on average, mostly too low, and eight refractive indices were 4% too high."}, "notes": ["Each transition is smeared by 0.1 eV, which limits how well an onset is placed.", "The onsets rest on HSE06's gap, which is too narrow in such halides, and leave out excitons, which lower a real edge and so take back part of that error. In our tests on five, that gap lay from 1.5 eV under the measured edge of absorption to 0.3 above it.", "The remaining notes are on the crystal's structure and ground state.", "r²SCAN+rVV10 puts Cu's and Ag's filled d levels too high, so such a compound's gap is typically 1 to 2 eV too narrow, and can close.", "With spin–orbit coupling a gap in r²SCAN+rVV10 is usually too narrow, so it needn't be nearer the real one than the gap without."], "structure": {"cell": {"a": 6.619, "b": 8.953, "c": 9.563}, "sites": [["Cs", "2a", 0, 0, 0], ["Ag", "2c", 0, 0, 0.5], ["H", "4j", 0, 0.5, 0.1676], ["I", "8k", 0.2138, 0.3554, 0.8227]], "relaxed_in": "r²SCAN+rVV10", "starting_structure": "a calculated one from the Alexandria database"}, "values": {"refractive_index_at_long_wavelengths": 2.0, "electronic_permittivity": 3.98, "refractive_index_at_589_nm": 2.08, "refractive_index_at_589_nm_by_polarisation": {"along a": 2.23, "along b": 2.1, "along c": 1.88}, "birefringence_at_long_wavelengths": 0.291, "birefringence_at_589_nm": 0.347, "abbe_number": 16, "onset_of_direct_absorption_at_1_per_μm_eV": 3.95, "onset_above_band_gap_eV": 0.11, "onset_of_direct_absorption_at_10_per_μm_eV": 4.3, "direct_absorption_at_589_nm_per_μm": 0, "efficiency_of_an_ideal_solar_cell_0.5_μm_thick_by_direct_absorption_percent": 0.1}, "ground_state": {"method": "r²SCAN+rVV10", "program": "dft", "energy_above_hull_meV_per_atom": 46, "magnetic_order": "none"}, "notes_on_the_results": {"notes": ["Every transition is moved up by 0.54 eV, which without the coupling would make the least direct gap 4.10 eV, as in HSE06. The coupling narrows r²SCAN's least direct gap by 0.26 eV, to 3.30 eV, which the shift makes 3.84 eV. The band gap is taken as 3.84 eV too, since the change in r²SCAN's would leave the one in HSE06 at 3.86 eV, above that direct gap.", "Some polarisation reaches 1 per μm at 3.89 eV, and at 4.19 eV all of them do, a spread of 0.30 eV. By axis, it is first reached at 3.89 eV along a, 3.94 eV along b and 4.19 eV along c.", "Up to 11 eV, the mean ε₂, smoothed by 0.1 eV, has peaks of 6.3 at 5.0 eV and 4.9 at 7.9 eV.", "Without the coupling, by the same functional and shift, absorption would reach 1 per μm at 4.16 eV, which is 0.06 eV above its band gap of 4.10 eV; the spread between polarisations would be 0.29 eV; the index at 589 nm would be 2.07; the Abbe number would be 17.1; a film's efficiency would be 0.0%."]}, "run_times": {"this_property": ["r²SCAN single point, 2 runs (8 atoms): 12 s (32 k-points) and 26 s (144 k-points) on 4 vCPUs (Intel Xeon).", "r²SCAN single point with band energies, 2 runs (8 atoms, 32 k-points): 17 s (bands at 20 k-points) and 30 s (bands at 51 k-points) on 4 vCPUs (Intel Xeon).", "HSE06 single point with band energies (8 atoms, 3×3×3 k-mesh, bands at 8 k-points): 23 s on 16 vCPUs (Intel Xeon).", "r²SCAN+SOC single point with band energies (8 atoms, 32 k-points, with a search for the band edges over many further k-points): 6 s on 16 vCPUs (AMD EPYC).", "r²SCAN+SOC single point with independent-particle optics (8 atoms, 5×5×5 k-mesh, 15×15×15 k-mesh for the optics, 196 bands): 5.2 min on 16 vCPUs (AMD EPYC).", "r²SCAN single point with independent-particle optics (8 atoms, 5×5×5 k-mesh, 15×15×15 k-mesh for the optics, 98 bands): 2.8 min on 16 vCPUs (Intel Xeon).", "r²SCAN single point with independent-particle optics (8 atoms, 72 k-points, 36-point k-mesh for the optics, 98 bands, k·p interpolation between the k-points): 74 s on 4 vCPUs (Intel Xeon).", "Together these used 2.4 vCPU-hours."]}}